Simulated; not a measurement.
{"material": "amorphous Nb₀.₉Al₀.₁O₂.₄ on 4H-SiC", "family": "amorphous insulators on GaN and silicon carbide", "design": {"channel": "4H-SiC", "host": "Nb", "guest": "Al", "share": 0.1, "nitrogen": 0}, "what": "one periodic stack of amorphous Nb₀.₉Al₀.₁O₂.₄ and 4H-SiC(0001), with two interfaces", "formula": "Al3Nb25C120H24O79Si120", "method": "Quenched from the melt with the learned potential PET-MAD, and partly relaxed in r²SCAN with the channel's inner planes held. The barriers use this stack's line-up, HSE06 edges for the channel, and dielectric-dependent PBE0 edges for the vibrating glass. The channel is two mirrored halves, whose backs are capped with hydrogen and face each other across a gap.", "check_against_measurements": {"summary": "Barriers for holes were compared with 18 photoemission values from three groups, mostly of simple oxides on GaN. A change of insulator within one group's values was 0.63 eV off, against 1.03 eV for predicting no change, but among the metal oxides alone it was hardly better than predicting no change. Barriers for electrons failed the same check (1.6 eV off, no better than no change), and oxynitrides, the interface's own dipole and the other properties are unchecked.", "properties": {"barrier for holes": {"bar": "missed, with an error in a change of 0.63 eV, where 0.5 was allowed and predicting no change gives 1.03", "least_change_taken_as_resolved": "0.65 eV"}}, "failed": {"barrier for electrons": "an error in a change of 1.63 eV, against a bar of 0.50 and 1.60 for predicting no change"}}, "known_limit": "Against 12 measured cases on GaN and SiC, ten of this method's conduction edges were within about 0.8 eV, as often high as low. MgO's was about 3 eV too low, and that of an oxide of Al and Ti 1.5 eV too high. So a change in the barrier for electrons between insulators was no better than predicting none.", "caveats": ["By our own rule, a cell is partly crystallised if its cations' strongest Bragg peak is over half a perfect crystal's. Glassy ones have 0.15 to 0.4 of it, and some lie between.", "The hybrid's gaps of these glasses can miss those of real films by about 2 eV either way. Silica's is 9.9 eV against a measured 8.9 (Afanas'ev and Stesmans, 2000), and MgO's barriers on GaN are 2.3 eV for holes and 0.1 for electrons, against a measured 1.2 and 2.8 (Supardan and colleagues, 2019)."], "quench_ps": 13.8, "partly_crystallised": false, "strongest_bragg_peak_of_the_cations": 0.23, "barriers_ev": {"electrons": 0.006, "holes": 2.207}, "r2scan_gap_at_one_k_point_ev": 1.609, "largest_force_left_ev_angstrom": 0.262, "structure_from_learned_potential": {"lattice_angstrom": [[9.228, 5.328, 0.0], [-9.228, 5.328, 0.0], [0.0, 0.0, 48.218]], "sites_fractional": [["Si", 0.0021, 0.5048, 0.5682], ["Si", 0.1693, 0.8353, 0.5682], ["Si", 0.0028, 0.0061, 0.5682], ["Si", 0.1698, 0.3362, 0.5682], ["Si", 0.3324, 0.6661, 0.5679], ["Si", 0.3337, 0.1685, 0.5671], ["Si", 0.4992, 0.5017, 0.5668], ["Si", 0.668, 0.8351, 0.5684], ["Si", 0.4984, 0.0027, 0.5683], ["Si", 0.6643, 0.3356, 0.5677], ["Si", 0.8289, 0.6687, 0.5694], ["Si", 0.8335, 0.173, 0.571], ["C", 0.1679, 0.6694, 0.5548], ["C", 0.3329, 0.002, 0.5547], ["C", 0.1682, 0.1699, 0.5547], ["C", 0.3333, 0.5017, 0.5545], ["C", 0.5002, 0.8355, 0.5562], ["C", 0.4991, 0.335, 0.5544], ["C", 0.6655, 0.6686, 0.5546], ["C", 0.8339, 0.0052, 0.5566], ["C", 0.6672, 0.1689, 0.5561], ["C", 0.8333, 0.5027, 0.5561], ["C", 1.0, 0.8353, 0.5567], ["C", 0.0008, 0.3357, 0.5565], ["Si", 0.1669, 0.6671, 0.5159], ["Si", 0.3331, 0.0002, 0.5159], ["Si", 0.1669, 0.1672, 0.5159], ["Si", 0.3331, 0.5002, 0.5158], ["Si", 0.5, 0.8336, 0.5165], ["Si", 0.4997, 0.3335, 0.5157], ["Si", 0.6666, 0.667, 0.5159], ["Si", 0.8334, 0.0014, 0.5168], ["Si", 0.6671, 0.1669, 0.5165], ["Si", 0.8333, 0.5006, 0.5165], ["Si", 0.9998, 0.8335, 0.5167], ["Si", 0.9998, 0.3333, 0.5167], ["C", 0.1667, 0.5, 0.5032], ["C", 0.3333, 0.8333, 0.5032], ["C", 0.1667, 1.0, 0.5032], ["C", 0.3333, 0.3333, 0.5032], ["C", 0.5, 0.6667, 0.5032], ["C", 0.5, 0.1667, 0.5032], ["C", 0.6667, 0.5, 0.5032], ["C", 0.8333, 0.8333, 0.5032], ["C", 0.6667, 1.0, 0.5032], ["C", 0.8333, 0.3333, 0.5032], ["C", 0.0, 0.6667, 0.5032], ["C", 0.0, 0.1667, 0.5032], ["Si", 0.1667, 0.5, 0.4639], ["Si", 0.3333, 0.8333, 0.4639], ["Si", 0.1667, 1.0, 0.4639], ["Si", 0.3333, 0.3333, 0.4639], ["Si", 0.5, 0.6667, 0.4639], ["Si", 0.5, 0.1667, 0.4639], ["Si", 0.6667, 0.5, 0.4639], ["Si", 0.8333, 0.8333, 0.4639], ["Si", 0.6667, 1.0, 0.4639], ["Si", 0.8333, 0.3333, 0.4639], ["Si", 0.0, 0.6667, 0.4639], ["Si", 0.0, 0.1667, 0.4639], ["C", 0.1667, 0.6667, 0.4508], ["C", 0.3333, 0.0, 0.4508], ["C", 0.1667, 0.1667, 0.4508], ["C", 0.3333, 0.5, 0.4508], ["C", 0.5, 0.8333, 0.4508], ["C", 0.5, 0.3333, 0.4508], ["C", 0.6667, 0.6667, 0.4508], ["C", 0.8333, 0.0, 0.4508], ["C", 0.6667, 0.1667, 0.4508], ["C", 0.8333, 0.5, 0.4508], ["C", 0.0, 0.8333, 0.4508], ["C", 0.0, 0.3333, 0.4508], ["Si", 0.1667, 0.6667, 0.4117], ["Si", 0.3333, 0.0, 0.4117], ["Si", 0.1667, 0.1667, 0.4117], ["Si", 0.3333, 0.5, 0.4117], ["Si", 0.5, 0.8333, 0.4117], ["Si", 0.5, 0.3333, 0.4117], ["Si", 0.6667, 0.6667, 0.4117], ["Si", 0.8333, 0.0, 0.4117], ["Si", 0.6667, 0.1667, 0.4117], ["Si", 0.8333, 0.5, 0.4117], ["Si", 0.0, 0.8333, 0.4117], ["Si", 0.0, 0.3333, 0.4117], ["C", 1.0, 0.5, 0.3987], ["C", 0.1667, 0.8333, 0.3987], ["C", 0.0, 0.0, 0.3987], ["C", 0.1667, 0.3333, 0.3987], ["C", 0.3333, 0.6667, 0.3987], ["C", 0.3333, 0.1667, 0.3987], ["C", 0.5, 0.5, 0.3987], ["C", 0.6667, 0.8333, 0.3987], ["C", 0.5, 1.0, 0.3987], ["C", 0.6667, 0.3333, 0.3987], ["C", 0.8333, 0.6667, 0.3987], ["C", 0.8333, 0.1667, 0.3987], ["Si", 1.0, 0.5, 0.3595], ["Si", 0.1667, 0.8333, 0.3595], ["Si", 0.0, 0.0, 0.3595], ["Si", 0.1667, 0.3333, 0.3595], ["Si", 0.3333, 0.6667, 0.3595], ["Si", 0.3333, 0.1667, 0.3595], ["Si", 0.5, 0.5, 0.3595], ["Si", 0.6667, 0.8333, 0.3595], ["Si", 0.5, 1.0, 0.3595], ["Si", 0.6667, 0.3333, 0.3595], ["Si", 0.8333, 0.6667, 0.3595], ["Si", 0.8333, 0.1667, 0.3595], ["C", 0.1667, 0.6667, 0.3464], ["C", 0.3333, 0.0, 0.3464], ["C", 0.1667, 0.1667, 0.3464], ["C", 0.3333, 0.5, 0.3464], ["C", 0.5, 0.8333, 0.3464], ["C", 0.5, 0.3333, 0.3464], ["C", 0.6667, 0.6667, 0.3464], ["C", 0.8333, 0.0, 0.3464], ["C", 0.6667, 0.1667, 0.3464], ["C", 0.8333, 0.5, 0.3464], ["C", 0.0, 0.8333, 0.3464], ["C", 0.0, 0.3333, 0.3464], ["H", 0.1667, 0.6667, 0.3242], ["H", 0.3333, 0.0, 0.3242], ["H", 0.1667, 0.1667, 0.3242], ["H", 0.3333, 0.5, 0.3242], ["H", 0.5, 0.8333, 0.3242], ["H", 0.5, 0.3333, 0.3242], ["H", 0.6667, 0.6667, 0.3242], ["H", 0.8333, 0.0, 0.3242], ["H", 0.6667, 0.1667, 0.3242], ["H", 0.8333, 0.5, 0.3242], ["H", 0.0, 0.8333, 0.3242], ["H", 0.0, 0.3333, 0.3242], ["Si", 0.9981, 0.499, 0.9987], ["Si", 0.1663, 0.8329, 0.9999], ["Si", 0.9952, 0.9975, 0.9992], ["Si", 0.1642, 0.3379, 0.9974], ["Si", 0.33, 0.6671, 0.0009], ["Si", 0.335, 0.17, 0.9988], ["Si", 0.4974, 0.4977, 0.002], ["Si", 0.6639, 0.8314, 0.0011], ["Si", 0.4985, 0.9996, 0.9997], ["Si", 0.6634, 0.3322, 0.9998], ["Si", 0.8364, 0.6669, 0.9988], ["Si", 0.8311, 0.1597, 0.9985], ["C", 0.1631, 0.6657, 0.0136], ["C", 0.3317, 0.0015, 0.0126], ["C", 0.1649, 0.1685, 0.0105], ["C", 0.3299, 0.4995, 0.0131], ["C", 0.4986, 0.8329, 0.0136], ["C", 0.4985, 0.3321, 0.014], ["C", 0.6679, 0.6658, 0.0129], ["C", 0.8309, 0.997, 0.0137], ["C", 0.6668, 0.1659, 0.012], ["C", 0.8319, 0.4991, 0.0123], ["C", 0.0006, 0.834, 0.0125], ["C", 0.9965, 0.3308, 0.0117], ["Si", 0.1658, 0.6664, 0.0522], ["Si", 0.3329, 0.0004, 0.0518], ["Si", 0.1664, 0.1674, 0.0511], ["Si", 0.3319, 0.4994, 0.0521], ["Si", 0.4998, 0.8334, 0.0524], ["Si", 0.4997, 0.3327, 0.0525], ["Si", 0.6675, 0.6667, 0.0522], ["Si", 0.833, 0.9997, 0.0523], ["Si", 0.6671, 0.1666, 0.0516], ["Si", 0.8333, 0.5, 0.0517], ["Si", 0.0002, 0.8334, 0.0518], ["Si", 0.9994, 0.3328, 0.0513], ["C", 0.1667, 0.5, 0.0652], ["C", 0.3333, 0.8333, 0.0652], ["C", 0.1667, 1.0, 0.0652], ["C", 0.3333, 0.3333, 0.0652], ["C", 0.5, 0.6667, 0.0652], ["C", 0.5, 0.1667, 0.0652], ["C", 0.6667, 0.5, 0.0652], ["C", 0.8333, 0.8333, 0.0652], ["C", 0.6667, 1.0, 0.0652], ["C", 0.8333, 0.3333, 0.0652], ["C", 0.0, 0.6667, 0.0652], ["C", 0.0, 0.1667, 0.0652], ["Si", 0.1667, 0.5, 0.1044], ["Si", 0.3333, 0.8333, 0.1044], ["Si", 0.1667, 1.0, 0.1044], ["Si", 0.3333, 0.3333, 0.1044], ["Si", 0.5, 0.6667, 0.1044], ["Si", 0.5, 0.1667, 0.1044], ["Si", 0.6667, 0.5, 0.1044], ["Si", 0.8333, 0.8333, 0.1044], ["Si", 0.6667, 1.0, 0.1044], ["Si", 0.8333, 0.3333, 0.1044], ["Si", 0.0, 0.6667, 0.1044], ["Si", 0.0, 0.1667, 0.1044], ["C", 0.1667, 0.6667, 0.1175], ["C", 0.3333, 0.0, 0.1175], ["C", 0.1667, 0.1667, 0.1175], ["C", 0.3333, 0.5, 0.1175], ["C", 0.5, 0.8333, 0.1175], ["C", 0.5, 0.3333, 0.1175], ["C", 0.6667, 0.6667, 0.1175], ["C", 0.8333, 0.0, 0.1175], ["C", 0.6667, 0.1667, 0.1175], ["C", 0.8333, 0.5, 0.1175], ["C", 0.0, 0.8333, 0.1175], ["C", 0.0, 0.3333, 0.1175], ["Si", 0.1667, 0.6667, 0.1567], ["Si", 0.3333, 0.0, 0.1567], ["Si", 0.1667, 0.1667, 0.1567], ["Si", 0.3333, 0.5, 0.1567], ["Si", 0.5, 0.8333, 0.1567], ["Si", 0.5, 0.3333, 0.1567], ["Si", 0.6667, 0.6667, 0.1567], ["Si", 0.8333, 0.0, 0.1567], ["Si", 0.6667, 0.1667, 0.1567], ["Si", 0.8333, 0.5, 0.1567], ["Si", 0.0, 0.8333, 0.1567], ["Si", 0.0, 0.3333, 0.1567], ["C", 1.0, 0.5, 0.1696], ["C", 0.1667, 0.8333, 0.1696], ["C", 0.0, 0.0, 0.1696], ["C", 0.1667, 0.3333, 0.1696], ["C", 0.3333, 0.6667, 0.1696], ["C", 0.3333, 0.1667, 0.1696], ["C", 0.5, 0.5, 0.1696], ["C", 0.6667, 0.8333, 0.1696], ["C", 0.5, 1.0, 0.1696], ["C", 0.6667, 0.3333, 0.1696], ["C", 0.8333, 0.6667, 0.1696], ["C", 0.8333, 0.1667, 0.1696], ["Si", 1.0, 0.5, 0.2089], ["Si", 0.1667, 0.8333, 0.2089], ["Si", 0.0, 0.0, 0.2089], ["Si", 0.1667, 0.3333, 0.2089], ["Si", 0.3333, 0.6667, 0.2089], ["Si", 0.3333, 0.1667, 0.2089], ["Si", 0.5, 0.5, 0.2089], ["Si", 0.6667, 0.8333, 0.2089], ["Si", 0.5, 1.0, 0.2089], ["Si", 0.6667, 0.3333, 0.2089], ["Si", 0.8333, 0.6667, 0.2089], ["Si", 0.8333, 0.1667, 0.2089], ["C", 0.1667, 0.6667, 0.222], ["C", 0.3333, 0.0, 0.222], ["C", 0.1667, 0.1667, 0.222], ["C", 0.3333, 0.5, 0.222], ["C", 0.5, 0.8333, 0.222], ["C", 0.5, 0.3333, 0.222], ["C", 0.6667, 0.6667, 0.222], ["C", 0.8333, 0.0, 0.222], ["C", 0.6667, 0.1667, 0.222], ["C", 0.8333, 0.5, 0.222], ["C", 0.0, 0.8333, 0.222], ["C", 0.0, 0.3333, 0.222], ["H", 0.1667, 0.6667, 0.2441], ["H", 0.3333, 0.0, 0.2441], ["H", 0.1667, 0.1667, 0.2441], ["H", 0.3333, 0.5, 0.2441], ["H", 0.5, 0.8333, 0.2441], ["H", 0.5, 0.3333, 0.2441], ["H", 0.6667, 0.6667, 0.2441], ["H", 0.8333, 0.0, 0.2441], ["H", 0.6667, 0.1667, 0.2441], ["H", 0.8333, 0.5, 0.2441], ["H", 0.0, 0.8333, 0.2441], ["H", 0.0, 0.3333, 0.2441], ["O", 0.2476, 0.7526, 0.8029], ["Nb", 0.6814, 0.7014, 0.6301], ["Nb", 0.3264, 0.4373, 0.8699], ["Nb", 0.1572, 0.6438, 0.6295], ["O", 0.214, 0.9771, 0.8693], ["Nb", 0.621, 0.7526, 0.7811], ["O", 0.4913, 0.496, 0.9684], ["O", 0.2043, 0.6084, 0.7471], ["O", 0.8252, 0.5297, 0.7983], ["O", 0.0747, 0.8439, 0.7022], ["O", 0.2259, 0.23, 0.8792], ["O", 0.651, 0.5066, 0.6451], ["O", 0.2907, 0.8722, 0.7475], ["O", 0.6439, 0.3355, 0.6014], ["O", 0.8337, 0.192, 0.6051], ["O", 0.4, 0.1445, 0.911], ["O", 0.1895, 0.3392, 0.6023], ["O", 0.4914, 0.4973, 0.6012], ["O", 0.5188, 0.5789, 0.8761], ["Nb", 0.5863, 0.4375, 0.819], ["O", 0.7211, 0.0389, 0.9148], ["O", 0.4309, 0.6637, 0.9227], ["O", 0.6714, 0.2968, 0.915], ["O", 0.7044, 0.677, 0.7563], ["Nb", 0.7165, 0.6135, 0.8861], ["O", 0.023, 0.0347, 0.6018], ["Nb", 0.1475, 0.1622, 0.6301], ["Nb", 0.8558, 0.8555, 0.8282], ["O", 0.2533, 0.5197, 0.8456], ["O", 0.3194, 0.8048, 0.8595], ["O", 0.0042, 0.5057, 0.965], ["O", 0.3709, 0.8787, 0.9161], ["Nb", 0.8339, 0.1919, 0.6464], ["O", 0.1882, 0.0244, 0.645], ["O", 0.8071, 0.6711, 0.6026], ["O", 0.0112, 0.6211, 0.8513], ["Nb", 0.5051, 0.2873, 0.9369], ["Nb", 0.9967, 0.7052, 0.9345], ["O", 0.6602, 0.8236, 0.9665], ["O", 0.8454, 0.5877, 0.9094], ["O", 0.5471, 0.851, 0.7588], ["Nb", 0.8642, 0.4332, 0.8344], ["O", 0.8563, 0.6759, 0.9649], ["Nb", 0.3792, 0.9749, 0.8851], ["Nb", 0.7532, 0.2098, 0.8969], ["O", 0.829, 0.3208, 0.6736], ["O", 0.6959, 0.0249, 0.6545], ["Nb", 0.8325, 0.9852, 0.9388], ["O", 0.7583, 0.9167, 0.8017], ["Nb", 0.114, 0.458, 0.9335], ["O", 0.6462, 0.3281, 0.9662], ["O", 0.0082, 0.1759, 0.651], ["O", 0.9848, 0.0352, 0.8501], ["Nb", 0.7573, 0.5273, 0.7632], ["Nb", 0.1136, 0.726, 0.7305], ["Nb", 0.346, 0.992, 0.6296], ["O", 0.0191, 0.4532, 0.8159], ["Nb", 0.5619, 0.6481, 0.94], ["O", 0.3097, 0.8286, 0.6481], ["Nb", 0.1881, 0.6538, 0.8369], ["O", 0.6551, 0.3058, 0.8233], ["O", 0.3259, 0.677, 0.9672], ["O", 0.3348, 0.3373, 0.6419], ["O", 0.4136, 0.3743, 0.8372], ["O", 0.4999, 0.6426, 0.6431], ["O", 0.5712, 0.0916, 0.8748], ["O", 0.9693, 0.9826, 0.9656], ["O", 0.769, 0.4076, 0.7357], ["O", 0.8368, 0.7845, 0.868], ["O", 0.0188, 0.5231, 0.6019], ["Al", 0.339, 0.5041, 0.6248], ["O", 0.013, 0.6652, 0.649], ["O", 0.9784, 0.0637, 0.9121], ["O", 0.5629, 0.4174, 0.7797], ["O", 0.8305, 0.8072, 0.6571], ["O", 0.3195, 0.6438, 0.6019], ["O", 0.4822, 0.0053, 0.602], ["O", 0.6699, 0.6572, 0.8165], ["O", 0.1742, 0.826, 0.9653], ["O", 0.9442, 0.3265, 0.9179], ["O", 0.4826, 0.985, 0.9664], ["O", 0.0563, 0.8676, 0.9146], ["O", 0.3355, 0.1673, 0.6017], ["Nb", 0.5182, 0.3412, 0.6291], ["Nb", 0.3418, 0.7476, 0.7692], ["O", 0.6739, 0.8275, 0.6022], ["O", 0.7918, 0.568, 0.692], ["O", 0.1604, 0.361, 0.9634], ["O", 0.7363, 0.7784, 0.9196], ["Nb", 0.935, 0.7297, 0.6761], ["Al", 0.3383, 0.8327, 0.9509], ["Al", 0.847, 0.4386, 0.7017], ["O", 0.9647, 0.6861, 0.7529], ["O", 0.8508, 0.3043, 0.8631], ["O", 0.4252, 0.6395, 0.7903], ["O", 0.0326, 0.5732, 0.7039], ["Nb", 0.0847, 0.0379, 0.8818], ["O", 0.5567, 0.4733, 0.9197], ["O", 0.7156, 0.5024, 0.8565], ["O", 0.9834, 0.8385, 0.8102], ["O", 0.1891, 0.8344, 0.6023], ["O", 0.3548, 0.1914, 0.965], ["O", 0.2218, 0.4461, 0.9015], ["O", 0.1258, 0.6384, 0.9219], ["O", 0.4854, 0.1708, 0.6476], ["O", 0.1969, 0.5151, 0.6454], ["O", 0.8282, 0.1275, 0.9651]]}, "structure_after_r2scan": {"lattice_angstrom": [[9.228, 5.328, 0.0], [-9.228, 5.328, 0.0], [0.0, 0.0, 48.218]], "sites_fractional": [["Si", 0.0012, 0.5033, 0.5682], ["Si", 0.1682, 0.8335, 0.5683], ["Si", 0.002, 0.0047, 0.5682], ["Si", 0.169, 0.3347, 0.5681], ["Si", 0.332, 0.6648, 0.568], ["Si", 0.333, 0.1669, 0.5672], ["Si", 0.4991, 0.5006, 0.5668], ["Si", 0.6673, 0.8339, 0.5686], ["Si", 0.4978, 0.0013, 0.5683], ["Si", 0.6639, 0.3343, 0.5677], ["Si", 0.8281, 0.6673, 0.5696], ["Si", 0.8323, 0.171, 0.5712], ["C", 0.1674, 0.6681, 0.5549], ["C", 0.3322, 0.0004, 0.5548], ["C", 0.1676, 0.1685, 0.5547], ["C", 0.3331, 0.5005, 0.5546], ["C", 0.4996, 0.8343, 0.5563], ["C", 0.4986, 0.3339, 0.5545], ["C", 0.6651, 0.6675, 0.5547], ["C", 0.8334, 0.0038, 0.5567], ["C", 0.6665, 0.1677, 0.5562], ["C", 0.8327, 0.5017, 0.5562], ["C", 0.9994, 0.834, 0.5569], ["C", 0.0, 0.3343, 0.5566], ["Si", 0.1668, 0.6669, 0.516], ["Si", 0.3329, 0.9999, 0.5159], ["Si", 0.1669, 0.167, 0.5158], ["Si", 0.3331, 0.5, 0.5158], ["Si", 0.4999, 0.8333, 0.5165], ["Si", 0.4996, 0.3333, 0.5157], ["Si", 0.6664, 0.6668, 0.516], ["Si", 0.8332, 0.0011, 0.5168], ["Si", 0.667, 0.1666, 0.5166], ["Si", 0.8332, 0.5005, 0.5165], ["Si", 0.9997, 0.8332, 0.5167], ["Si", 0.9997, 0.333, 0.5167], ["C", 0.1667, 0.5, 0.5032], ["C", 0.3333, 0.8333, 0.5032], ["C", 0.1667, 1.0, 0.5032], ["C", 0.3333, 0.3333, 0.5032], ["C", 0.5, 0.6667, 0.5032], ["C", 0.5, 0.1667, 0.5032], ["C", 0.6667, 0.5, 0.5032], ["C", 0.8333, 0.8333, 0.5032], ["C", 0.6667, 1.0, 0.5032], ["C", 0.8333, 0.3333, 0.5032], ["C", 0.0, 0.6667, 0.5032], ["C", 0.0, 0.1667, 0.5032], ["Si", 0.1667, 0.5, 0.4639], ["Si", 0.3333, 0.8333, 0.4639], ["Si", 0.1667, 1.0, 0.4639], ["Si", 0.3333, 0.3333, 0.4639], ["Si", 0.5, 0.6667, 0.4639], ["Si", 0.5, 0.1667, 0.4639], ["Si", 0.6667, 0.5, 0.4639], ["Si", 0.8333, 0.8333, 0.4639], ["Si", 0.6667, 1.0, 0.4639], ["Si", 0.8333, 0.3333, 0.4639], ["Si", 0.0, 0.6667, 0.4639], ["Si", 0.0, 0.1667, 0.4639], ["C", 0.1667, 0.6667, 0.4508], ["C", 0.3333, 0.0, 0.4508], ["C", 0.1667, 0.1667, 0.4508], ["C", 0.3333, 0.5, 0.4508], ["C", 0.5, 0.8333, 0.4508], ["C", 0.5, 0.3333, 0.4508], ["C", 0.6667, 0.6667, 0.4508], ["C", 0.8333, 0.0, 0.4508], ["C", 0.6667, 0.1667, 0.4508], ["C", 0.8333, 0.5, 0.4508], ["C", 0.0, 0.8333, 0.4508], ["C", 0.0, 0.3333, 0.4508], ["Si", 0.1667, 0.6667, 0.4117], ["Si", 0.3333, 0.0, 0.4117], ["Si", 0.1667, 0.1667, 0.4117], ["Si", 0.3333, 0.5, 0.4117], ["Si", 0.5, 0.8333, 0.4117], ["Si", 0.5, 0.3333, 0.4117], ["Si", 0.6667, 0.6667, 0.4117], ["Si", 0.8333, 0.0, 0.4117], ["Si", 0.6667, 0.1667, 0.4117], ["Si", 0.8333, 0.5, 0.4117], ["Si", 0.0, 0.8333, 0.4117], ["Si", 0.0, 0.3333, 0.4117], ["C", 1.0, 0.5, 0.3987], ["C", 0.1667, 0.8333, 0.3987], ["C", 0.0, 0.0, 0.3987], ["C", 0.1667, 0.3333, 0.3987], ["C", 0.3333, 0.6667, 0.3987], ["C", 0.3333, 0.1667, 0.3987], ["C", 0.5, 0.5, 0.3987], ["C", 0.6667, 0.8333, 0.3987], ["C", 0.5, 1.0, 0.3987], ["C", 0.6667, 0.3333, 0.3987], ["C", 0.8333, 0.6667, 0.3987], ["C", 0.8333, 0.1667, 0.3987], ["Si", 1.0, 0.5, 0.3595], ["Si", 0.1667, 0.8333, 0.3595], ["Si", 0.0, 0.0, 0.3595], ["Si", 0.1667, 0.3333, 0.3595], ["Si", 0.3333, 0.6667, 0.3595], ["Si", 0.3333, 0.1667, 0.3595], ["Si", 0.5, 0.5, 0.3595], ["Si", 0.6667, 0.8333, 0.3595], ["Si", 0.5, 1.0, 0.3595], ["Si", 0.6667, 0.3333, 0.3595], ["Si", 0.8333, 0.6667, 0.3595], ["Si", 0.8333, 0.1667, 0.3595], ["C", 0.1667, 0.6667, 0.3464], ["C", 0.3333, 0.0, 0.3464], ["C", 0.1667, 0.1667, 0.3464], ["C", 0.3333, 0.5, 0.3464], ["C", 0.5, 0.8333, 0.3464], ["C", 0.5, 0.3333, 0.3464], ["C", 0.6667, 0.6667, 0.3464], ["C", 0.8333, 0.0, 0.3464], ["C", 0.6667, 0.1667, 0.3464], ["C", 0.8333, 0.5, 0.3464], ["C", 0.0, 0.8333, 0.3464], ["C", 0.0, 0.3333, 0.3464], ["H", 0.1667, 0.6667, 0.3242], ["H", 0.3333, 0.0, 0.3242], ["H", 0.1667, 0.1667, 0.3242], ["H", 0.3333, 0.5, 0.3242], ["H", 0.5, 0.8333, 0.3242], ["H", 0.5, 0.3333, 0.3242], ["H", 0.6667, 0.6667, 0.3242], ["H", 0.8333, 0.0, 0.3242], ["H", 0.6667, 0.1667, 0.3242], ["H", 0.8333, 0.5, 0.3242], ["H", 0.0, 0.8333, 0.3242], ["H", 0.0, 0.3333, 0.3242], ["Si", 0.0008, 0.4975, 0.0001], ["Si", 0.1711, 0.8319, 0.0001], ["Si", 0.9966, 0.9966, 0.9997], ["Si", 0.1649, 0.3335, 0.9992], ["Si", 0.3349, 0.6635, 0.0006], ["Si", 0.3379, 0.1704, 0.9989], ["Si", 0.4991, 0.4978, 0.0007], ["Si", 0.6648, 0.8295, 0.0011], ["Si", 0.4972, 0.9941, 0.9987], ["Si", 0.6655, 0.3337, 0.0009], ["Si", 0.8395, 0.6664, 0.9995], ["Si", 0.8311, 0.1594, 0.9994], ["C", 0.1681, 0.6641, 0.0133], ["C", 0.3345, 0.0014, 0.0123], ["C", 0.1664, 0.1658, 0.011], ["C", 0.3325, 0.4971, 0.0132], ["C", 0.4997, 0.8302, 0.0136], ["C", 0.4999, 0.3334, 0.014], ["C", 0.6692, 0.6642, 0.0124], ["C", 0.8315, 0.9957, 0.0137], ["C", 0.6655, 0.1639, 0.0116], ["C", 0.8351, 0.4988, 0.0129], ["C", 0.0038, 0.8338, 0.0126], ["C", 0.9974, 0.3292, 0.0125], ["Si", 0.167, 0.6661, 0.0522], ["Si", 0.3335, 0.0006, 0.0517], ["Si", 0.1667, 0.1665, 0.0514], ["Si", 0.3329, 0.4993, 0.0522], ["Si", 0.4998, 0.8329, 0.0523], ["Si", 0.4996, 0.3332, 0.0525], ["Si", 0.6673, 0.6661, 0.052], ["Si", 0.8328, 0.9992, 0.0524], ["Si", 0.6663, 0.1658, 0.0515], ["Si", 0.8338, 0.4999, 0.0521], ["Si", 0.0009, 0.8337, 0.0519], ["Si", 0.9992, 0.3324, 0.0519], ["C", 0.1667, 0.5, 0.0652], ["C", 0.3333, 0.8333, 0.0652], ["C", 0.1667, 1.0, 0.0652], ["C", 0.3333, 0.3333, 0.0652], ["C", 0.5, 0.6667, 0.0652], ["C", 0.5, 0.1667, 0.0652], ["C", 0.6667, 0.5, 0.0652], ["C", 0.8333, 0.8333, 0.0652], ["C", 0.6667, 1.0, 0.0652], ["C", 0.8333, 0.3333, 0.0652], ["C", 0.0, 0.6667, 0.0652], ["C", 0.0, 0.1667, 0.0652], ["Si", 0.1667, 0.5, 0.1044], ["Si", 0.3333, 0.8333, 0.1044], ["Si", 0.1667, 1.0, 0.1044], ["Si", 0.3333, 0.3333, 0.1044], ["Si", 0.5, 0.6667, 0.1044], ["Si", 0.5, 0.1667, 0.1044], ["Si", 0.6667, 0.5, 0.1044], ["Si", 0.8333, 0.8333, 0.1044], ["Si", 0.6667, 1.0, 0.1044], ["Si", 0.8333, 0.3333, 0.1044], ["Si", 0.0, 0.6667, 0.1044], ["Si", 0.0, 0.1667, 0.1044], ["C", 0.1667, 0.6667, 0.1175], ["C", 0.3333, 0.0, 0.1175], ["C", 0.1667, 0.1667, 0.1175], ["C", 0.3333, 0.5, 0.1175], ["C", 0.5, 0.8333, 0.1175], ["C", 0.5, 0.3333, 0.1175], ["C", 0.6667, 0.6667, 0.1175], ["C", 0.8333, 0.0, 0.1175], ["C", 0.6667, 0.1667, 0.1175], ["C", 0.8333, 0.5, 0.1175], ["C", 0.0, 0.8333, 0.1175], ["C", 0.0, 0.3333, 0.1175], ["Si", 0.1667, 0.6667, 0.1567], ["Si", 0.3333, 0.0, 0.1567], ["Si", 0.1667, 0.1667, 0.1567], ["Si", 0.3333, 0.5, 0.1567], ["Si", 0.5, 0.8333, 0.1567], ["Si", 0.5, 0.3333, 0.1567], ["Si", 0.6667, 0.6667, 0.1567], ["Si", 0.8333, 0.0, 0.1567], ["Si", 0.6667, 0.1667, 0.1567], ["Si", 0.8333, 0.5, 0.1567], ["Si", 0.0, 0.8333, 0.1567], ["Si", 0.0, 0.3333, 0.1567], ["C", 1.0, 0.5, 0.1696], ["C", 0.1667, 0.8333, 0.1696], ["C", 0.0, 0.0, 0.1696], ["C", 0.1667, 0.3333, 0.1696], ["C", 0.3333, 0.6667, 0.1696], ["C", 0.3333, 0.1667, 0.1696], ["C", 0.5, 0.5, 0.1696], ["C", 0.6667, 0.8333, 0.1696], ["C", 0.5, 1.0, 0.1696], ["C", 0.6667, 0.3333, 0.1696], ["C", 0.8333, 0.6667, 0.1696], ["C", 0.8333, 0.1667, 0.1696], ["Si", 1.0, 0.5, 0.2089], ["Si", 0.1667, 0.8333, 0.2089], ["Si", 0.0, 0.0, 0.2089], ["Si", 0.1667, 0.3333, 0.2089], ["Si", 0.3333, 0.6667, 0.2089], ["Si", 0.3333, 0.1667, 0.2089], ["Si", 0.5, 0.5, 0.2089], ["Si", 0.6667, 0.8333, 0.2089], ["Si", 0.5, 1.0, 0.2089], ["Si", 0.6667, 0.3333, 0.2089], ["Si", 0.8333, 0.6667, 0.2089], ["Si", 0.8333, 0.1667, 0.2089], ["C", 0.1667, 0.6667, 0.222], ["C", 0.3333, 0.0, 0.222], ["C", 0.1667, 0.1667, 0.222], ["C", 0.3333, 0.5, 0.222], ["C", 0.5, 0.8333, 0.222], ["C", 0.5, 0.3333, 0.222], ["C", 0.6667, 0.6667, 0.222], ["C", 0.8333, 0.0, 0.222], ["C", 0.6667, 0.1667, 0.222], ["C", 0.8333, 0.5, 0.222], ["C", 0.0, 0.8333, 0.222], ["C", 0.0, 0.3333, 0.222], ["H", 0.1667, 0.6667, 0.2441], ["H", 0.3333, 0.0, 0.2441], ["H", 0.1667, 0.1667, 0.2441], ["H", 0.3333, 0.5, 0.2441], ["H", 0.5, 0.8333, 0.2441], ["H", 0.5, 0.3333, 0.2441], ["H", 0.6667, 0.6667, 0.2441], ["H", 0.8333, 0.0, 0.2441], ["H", 0.6667, 0.1667, 0.2441], ["H", 0.8333, 0.5, 0.2441], ["H", 0.0, 0.8333, 0.2441], ["H", 0.0, 0.3333, 0.2441], ["O", 0.2651, 0.7758, 0.8056], ["Nb", 0.6779, 0.6982, 0.6298], ["Nb", 0.3525, 0.4897, 0.8754], ["Nb", 0.1557, 0.6405, 0.6295], ["O", 0.2009, 0.0414, 0.8715], ["Nb", 0.6183, 0.746, 0.7807], ["O", 0.4951, 0.4993, 0.9661], ["O", 0.182, 0.5816, 0.7553], ["O", 0.8192, 0.5222, 0.8014], ["O", 0.0531, 0.8048, 0.7038], ["O", 0.181, 0.2912, 0.877], ["O", 0.6502, 0.5028, 0.6455], ["O", 0.28, 0.8444, 0.7466], ["O", 0.6436, 0.3337, 0.6014], ["O", 0.8309, 0.1856, 0.6053], ["O", 0.4105, 0.2214, 0.9088], ["O", 0.1897, 0.3369, 0.6023], ["O", 0.492, 0.4958, 0.6014], ["O", 0.5452, 0.6313, 0.88], ["Nb", 0.5882, 0.4501, 0.8247], ["O", 0.7344, 0.0636, 0.9156], ["O", 0.4712, 0.7843, 0.9234], ["O", 0.6742, 0.3133, 0.9195], ["O", 0.6967, 0.6576, 0.7571], ["Nb", 0.747, 0.6549, 0.8905], ["O", 0.0215, 0.0317, 0.602], ["Nb", 0.1475, 0.1595, 0.6298], ["Nb", 0.8543, 0.8651, 0.8285], ["O", 0.2748, 0.5898, 0.8582], ["O", 0.3064, 0.8706, 0.8611], ["O", 0.0109, 0.5015, 0.9659], ["O", 0.346, 0.9407, 0.9183], ["Nb", 0.8312, 0.1809, 0.6467], ["O", 0.1884, 0.0226, 0.6452], ["O", 0.8055, 0.6686, 0.6029], ["O", 0.014, 0.6567, 0.8559], ["Nb", 0.5177, 0.3344, 0.9404], ["Nb", 0.0106, 0.7083, 0.9374], ["O", 0.6605, 0.8233, 0.9664], ["O", 0.862, 0.597, 0.909], ["O", 0.5335, 0.8274, 0.7574], ["Nb", 0.8772, 0.4684, 0.8392], ["O", 0.8665, 0.6759, 0.9658], ["Nb", 0.3734, 0.0444, 0.8885], ["Nb", 0.7523, 0.2292, 0.8993], ["O", 0.8164, 0.2959, 0.6756], ["O", 0.7004, 0.0093, 0.6544], ["Nb", 0.8327, 0.9904, 0.9403], ["O", 0.7596, 0.9149, 0.7979], ["Nb", 0.1287, 0.4657, 0.9378], ["O", 0.6548, 0.3488, 0.9675], ["O", 0.0107, 0.1736, 0.6513], ["O", 0.9564, 0.0652, 0.844], ["Nb", 0.7409, 0.5067, 0.766], ["Nb", 0.0962, 0.6907, 0.7331], ["Nb", 0.3441, 0.9889, 0.6295], ["O", 0.0399, 0.4941, 0.8227], ["Nb", 0.5275, 0.6657, 0.9368], ["O", 0.3082, 0.826, 0.6482], ["Nb", 0.1974, 0.7033, 0.842], ["O", 0.651, 0.322, 0.8318], ["O", 0.3413, 0.6606, 0.9659], ["O", 0.3348, 0.3349, 0.6418], ["O", 0.4235, 0.4075, 0.8458], ["O", 0.497, 0.6381, 0.6431], ["O", 0.5705, 0.1228, 0.8791], ["O", 0.9693, 0.9864, 0.9659], ["O", 0.7479, 0.3854, 0.7385], ["O", 0.8606, 0.8281, 0.8697], ["O", 0.0169, 0.5213, 0.602], ["Al", 0.3374, 0.5004, 0.6244], ["O", 0.0102, 0.6481, 0.6512], ["O", 0.977, 0.0677, 0.9121], ["O", 0.5555, 0.411, 0.7852], ["O", 0.8217, 0.7935, 0.6583], ["O", 0.319, 0.6415, 0.602], ["O", 0.481, 0.0027, 0.6022], ["O", 0.6729, 0.6678, 0.8175], ["O", 0.1817, 0.818, 0.9663], ["O", 0.9755, 0.3492, 0.9168], ["O", 0.4788, 0.9675, 0.966], ["O", 0.0546, 0.8669, 0.9211], ["O", 0.3346, 0.1648, 0.6019], ["Nb", 0.5178, 0.3386, 0.6289], ["Nb", 0.333, 0.7358, 0.7721], ["O", 0.6718, 0.826, 0.6024], ["O", 0.7825, 0.5395, 0.6928], ["O", 0.1567, 0.35, 0.9652], ["O", 0.73, 0.7911, 0.921], ["Nb", 0.9173, 0.705, 0.6768], ["Al", 0.3454, 0.8219, 0.9453], ["Al", 0.8314, 0.4091, 0.7045], ["O", 0.9522, 0.6619, 0.7558], ["O", 0.8578, 0.3336, 0.8664], ["O", 0.4262, 0.6415, 0.794], ["O", 0.019, 0.5294, 0.7093], ["Nb", 0.0626, 0.0932, 0.8766], ["O", 0.5862, 0.5179, 0.92], ["O", 0.7305, 0.5442, 0.8582], ["O", 0.9904, 0.8468, 0.8143], ["O", 0.1868, 0.8318, 0.6026], ["O", 0.3633, 0.201, 0.9652], ["O", 0.3171, 0.5008, 0.9161], ["O", 0.1686, 0.6604, 0.9259], ["O", 0.4848, 0.168, 0.6475], ["O", 0.196, 0.5119, 0.6452], ["O", 0.8299, 0.133, 0.9657]]}, "definitions": "The barrier for holes is the channel's valence edge less the insulator's, and that for electrons is the insulator's conduction edge less the channel's. By our own rule, the glass's valence edge passes over one filled level for every 20 anions, which in oxides usually puts it 0.2 to 0.7 eV under the highest, and with nitrogen can put it further. Its conduction edge passes over up to as many empty levels that are spread over fewer than ten atoms.", "run_times": ["r²SCAN and HSE06 on the channel's crystal (8 atoms): 8 s on 16 vCPUs (Intel Xeon).", "melt, quench and vibrations of the glass with PET-MAD, 6 runs (102 atoms): 1,402 to 2,180 s each on 4 vCPUs (AMD EPYC).", "r²SCAN relaxation of the glass in the DFT code, 6 runs (102 atoms): 174 to 1,583 s each on 16 vCPUs (AMD EPYC, Intel Xeon).", "levels of the glass in the DFT code, once with HSE06 and twice with dielectric-dependent PBE0, 6 runs (102 atoms): 289 to 652 s each on 16 vCPUs (AMD EPYC, Intel Xeon).", "melt and quench of the insulator on the channel with PET-MAD, 10 runs (275 atoms): 995 to 2,035 s each on 16 vCPUs (AMD EPYC).", "r²SCAN relaxation of the stack in the DFT code, 10 runs (371 atoms): 245 to 726 s each on 16 vCPUs (AMD EPYC, Intel Xeon)."]}